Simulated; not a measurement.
{"formula": "Cs2KMoBr6", "space_group": "Fm-3m", "property": "orbital make-up of the electronic states", "method": {"name": "r²SCAN+U+rVV10 (U = 2.7 eV on Mo), with Löwdin's projections of the states", "program": "our DFT code", "known_error": "In our tests on eleven compounds of Cr to Ni, VASP's U, which acts on other orbitals than our DFT code's, gave the d states 1 to 9 points more of the valence edge, in one made the lowest empty state another band's, and moved the d states' centre up by up to 0.4 eV and the anion's p down by up to 0.6 in the five where those were compared, while another choice of orbitals often changes a share by 10 to 60% of itself."}, "notes": ["Our DFT code projects the states on free atoms' orbitals, made orthogonal by Löwdin's method, and our own script averages over energy, so counts and shares are approximate.", "A shell's centre is the mean energy of the middle 80% of its filled states, over all its element's atoms, and its marks are the means around their 10% and 90% points. Its count includes its share of the bonds, so a formally empty shell has one too.", "Energies are from the valence-band top, and states are counted down to −17 eV. A shell may have gaps between its marks, so its centre is a mean and needn't be a level. Weight in a distant band can pull a mark far out, and the centre too.", "The U lowers the filled states of the shell that it acts on and raises the empty ones, so these figures depend on its size.", "The shares of the highest filled and the lowest empty state are means over any states that are degenerate with them. Those within 0.3 eV can differ, since a flatter band nearby can outweigh that state.", "The rest of the states lies in shells that aren't named, such as most elements' outer s, or in no orbital, as between the atoms. Most metals' empty p shells aren't projected on, so their neighbours' counts and shares take in part of that weight.", "The empty d shell of Cs isn't projected on, so the other atoms' shares take in part of that weight.", "These states are calculated without spin–orbit coupling, which would split Br 4p and Cs 5p.", "The remaining notes are on the crystal's structure and ground state.", "r²SCAN+U+rVV10 can choose the wrong magnetic order, or give one to a crystal that really has none."], "caution": "The crystal's structure or ground state is in some doubt; see the notes after the results.", "structure": {"cell": {"a": 11.309}, "sites": [["Cs", "8c", 0.25, 0.25, 0.25], ["K", "4a", 0, 0, 0], ["Mo", "4b", 0.5, 0.5, 0.5], ["Br", "24e", 0.2693, 0, 0]], "relaxed_in": "r²SCAN+U+rVV10 (U = 2.7 eV on Mo)", "starting_structure": "a calculated one from the Materials Project"}, "values": {"filled_shells": {"Cs 5p": {"electrons_per_atom": 6.0, "centre_eV": -6.98, "lower_mark_eV": -7.0, "upper_mark_eV": -6.9}, "K 3p": {"electrons_per_atom": 6.0, "centre_eV": -12.16, "lower_mark_eV": -12.6, "upper_mark_eV": -12.1}, "Mo 4d": {"electrons_per_atom": 4.6, "centre_eV": -2.37, "lower_mark_eV": null, "upper_mark_eV": -0.2}, "Br 4p": {"electrons_per_atom": 5.6, "centre_eV": -1.5, "lower_mark_eV": -3.0, "upper_mark_eV": -0.5}}, "shares_within_0.3_eV_of_the_valence_band_top_percent": {"Br 4p": 59, "Mo 4d": 39, "the rest": 3}, "shares_within_0.3_eV_of_the_conduction_band_bottom_percent": {"Mo 4d": 58, "Br 4p": 29, "the rest": 13}, "shares_of_the_highest_filled_state_percent": {"Br 4p": 61, "Mo 4d": 38, "the rest": 1}, "shares_of_the_lowest_empty_state_percent": {"Mo 4d": 59, "Br 4p": 24, "the rest": 17}}, "ground_state": {"method": "r²SCAN+U+rVV10", "program": "our DFT code", "energy_above_hull_meV_per_atom": 15, "magnetic_order": "antiferromagnetic"}, "notes_on_the_results": {"notes": ["Part of Mo 4d lies far down, among the s bands, which pull its lower mark down to −4.8 eV, so that isn't given as a value.", "The highest energy at which Cs 5p holds most of the states is −6.92 eV, and the next band begins 3.15 eV above that. The highest energy at which K 3p holds most of the states is −12.12 eV, and the next band begins 5.05 eV above that.", "The remaining notes are on the crystal's structure and ground state.", "The spins lie 8.0 Å or more apart and hardly couple, so they would be paramagnetic at all but the lowest temperatures.", "The gap in r²SCAN+U+rVV10 may be too narrow, but a U on Mo or W can also open a gap in a crystal that is really a metal."]}, "run_times": {"this_property": ["Our DFT code, r²SCAN+U+rVV10 single point with density of states (20 atoms, 48 k-points, 245-point k-mesh for the density of states, spin-polarised): 27 s on 16 vCPUs (AMD EPYC)."]}}